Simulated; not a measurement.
{"formula": "NaHgBrF2", "space_group": "P2_1/m", "property": "relaxed structure and formation energy", "method": {"name": "r²SCAN+rVV10", "program": "dft", "known_error": "On layered crystals in our tests, it missed measured formation enthalpies by 0.08 eV per atom and volumes by 1.9% on average; but in 131 F-rich crystals, r²SCAN+rVV10, mostly without a U, made every volume smaller than the measured one, by 6% on average. Its competing phases and elements may have used any of our builds. Put on one zero, their energies agreed within 0.13 meV per atom in nine of ten, but about one magnetic run in fifty ended in another state."}, "notes": ["A learned potential took the relaxation's first steps, and DFT finished it. No distortion of lower symmetry was looked for, except any that an order of spins or orbitals brings, so the crystal may be unstable against one.", "The values with spin–orbit coupling rest on a further run, with no atom moved. All the others leave it out.", "The hull is built from a list of measured and predicted phases of these elements, in the same method. Most of those were relaxed by a learned potential and then loosely by DFT, which in a few left the potential's cell as it was.", "A label such as F1 counts that element's sites, in the structure's order.", "The formation energy is relative to bcc Na, solid Hg, solid Br₂ and F₂ molecules.", "Our list of phases has no other structure of this formula, so none was compared.", "The gap of a halide in r²SCAN+rVV10 is typically 25 to 35% too narrow, by our tests."], "structure": {"cell": {"a": 6.195, "b": 4.261, "c": 7.569, "beta": 105.02}, "sites": [["Na", "2e", 0.1555, 0.25, 0.4196], ["Hg", "2e", 0.1964, 0.25, 0.9097], ["Br", "2e", 0.5259, 0.25, 0.7748], ["F", "2e", 0.0052, 0.25, 0.1151], ["F", "2e", 0.9446, 0.25, 0.6185]], "relaxed_in": "r²SCAN+rVV10", "before_relaxation": {"source": "a calculated one from the Alexandria database", "space_group": "P2_1/m", "cell": {"a": 6.427, "b": 4.452, "c": 7.759, "beta": 103.6}, "sites": [["Na", "2e", 0.1426, 0.25, 0.4151], ["Hg", "2e", 0.1901, 0.25, 0.9064], ["Br", "2e", 0.5086, 0.25, 0.7712], ["F", "2e", 0.0048, 0.25, 0.1119], ["F", "2e", 0.94, 0.25, 0.6204]]}}, "values": {"formation_energy_eV_per_atom": -1.807, "energy_above_hull_meV_per_atom": 47, "cohesive_energy_eV_per_atom": 2.83, "band_gap_eV": 2.58, "gap_is_direct": false, "least_direct_gap_eV": 2.7, "density_g_per_cm3": 5.88, "volume_Å3_per_atom": 19.3, "magnetic_order": "none", "formation_energy_with_spin_orbit_eV_per_atom": -1.799, "band_gap_with_spin_orbit_eV": 2.5, "least_direct_gap_with_spin_orbit_eV": 2.61, "dimensions_of_bonding": 3, "is_polar": false, "nearest_neighbours_Å": {"Hg–F": 2.18, "Na–F": 2.22, "Hg–Br": 2.51}, "neighbours": {"Na": "4 F (2 at 2.22, 1 at 2.23 and 1 at 2.25 Å), 3 Br (1 at 3.05 and 2 at 3.48 Å) and 2 Na at 3.31 Å", "Hg": "4 F (1 at 2.18, 1 at 2.35 and 2 at 2.45 Å) and 3 Br (1 at 2.51 and 2 at 3.33 Å)", "Br": "3 Hg (1 at 2.51 and 2 at 3.33 Å) and 3 Na (1 at 3.05 and 2 at 3.48 Å)", "F1": "3 Hg (1 at 2.18 and 2 at 2.45 Å) and 1 Na at 2.25 Å", "F2": "3 Na (2 at 2.22 and 1 at 2.23 Å) and 1 Hg at 2.35 Å"}, "shortest_distances_of_other_pairs_Å": {"Na–Hg": 3.56, "Hg–Hg": 3.75}, "lowest_mixture_of_other_formulas": [{"formula": "NaF", "space_group": "Fm-3m", "share_of_atoms": 0.4, "formation_energy_eV_per_atom": -2.981, "structure_is_from": "the Materials Project"}, {"formula": "HgBr2", "space_group": "Cmc2_1", "share_of_atoms": 0.3, "formation_energy_eV_per_atom": -0.542, "structure_is_from": "the Materials Project"}, {"formula": "HgF2", "space_group": "Pnma", "share_of_atoms": 0.3, "formation_energy_eV_per_atom": -1.662, "structure_is_from": "the Materials Project"}], "energy_above_that_mixture_meV_per_atom": 47}, "notes_on_the_results": {"notes": ["Through its 3 Br and 4 F, Na shares a face with 1 Hg, edges with 6 Na and 3 Hg, and corners with 6 Hg. Through its 3 Br and 4 F, Hg shares a face with 1 Na, edges with 3 Na and 6 Hg, and corners with 6 Na.", "The strongest bonds, judged by their lengths, form a three-dimensional network, which would be layers without the Na–Br bonds of 3.48 Å or more.", "The HgF₂ in the mixture lies 8 meV per atom below a measured form, which is in space group Fm-3m (COD 1010580).", "No moments survive from a start with parallel spins.", "The band gap is indirect, from the zone-boundary point k = (0, 0, 0.5) to Γ. The least direct gap lies at a point near k = (0, 0.05, 0). Here k is in the reciprocal axes of the conventional cell."]}, "run_times": {"relaxation_and_ground_state": ["The learned potential PET-MAD, first guess at the structure, which DFT may not use (10 atoms): 7 s on 4 vCPUs (AMD EPYC).", "r²SCAN+rVV10 single point, 2 runs (10 atoms): 12 s (36 k-points) and 14 s (48 k-points, spin-polarised) on 4 vCPUs (Intel Xeon).", "r²SCAN+rVV10 relaxation, 2 runs (10 atoms): 4 s (200 k-points, 2 steps) and 5 s (48 k-points, 9 steps) on 16 vCPUs (AMD EPYC).", "r²SCAN+rVV10 single point with band energies (10 atoms, 48 k-points, bands at 120 k-points): 8 s on 16 vCPUs (Intel Xeon).", "r²SCAN+rVV10 single point with band energies, 2 runs (10 atoms, 48 k-points): 10 s (bands at 34 k-points) and 11 s (bands at 9 k-points) on 4 vCPUs (Intel Xeon).", "r²SCAN+rVV10+SOC single point with band energies (10 atoms, 36 k-points, bands at 14 k-points): 7 s on 16 vCPUs (Intel Xeon).", "Together these used 10 vCPU-minutes."]}}